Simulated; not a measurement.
{"formula": "Th2AmAs3", "space_group": "Immm", "property": "electric field gradients and quadrupole couplings", "method": {"name": "r²SCAN+rVV10", "program": "dft", "known_error": "In our tests on 74 crystals, none a known magnet or with a U, 83 quadrupole couplings lay typically 10% from the measured ones, but small ones can be far off, and in four salts with nearly degenerate d orbitals Fe's Mössbauer splittings were mostly 1.6 to 3 times too large."}, "notes": ["The gradients are for atoms at rest. Vzz is the tensor's principal value of largest size. A coupling is the size of eQVzz/h, for the isotope's tabulated quadrupole moment Q (Stone, IAEA, INDC(NDS)-0833, 2021). A site's number counts its element's sites in the structure's order.", "Spin–orbit coupling is left out, which can move the gradients at and beside Th and Am. In our tests it moved some heavy elements' by next to nothing, and Bi's in Bi₂Se₃ by over half.", "We haven't compared a gradient at Th with measurement, so the known error doesn't cover it.", "The gradients are those of the magnetic state, whose order, uneven filling of the orbitals or slight distortion can give a site a gradient or an asymmetry that the structure's symmetry forbids. Where it makes a site's atoms differ, the largest is given. An NQR line leaves out the hyperfine field of that order, which would split it.", "The remaining notes are on the crystal's structure and ground state.", "Nearly all the compounds of Am from which the hull is built are copies of like elements' compounds, so a missing competing phase is likelier than usual.", "A partly filled 5f shell has several states in r²SCAN, and a calculation can end in one that is up to 0.1 eV per atom above the lowest, with another gap and another ranking of the magnetic orders. In our tests, r²SCAN's volumes for metals with moments on americium ran from 4 to 15% too large. In our tests against measurement, r²SCAN bound trivalent americium too weakly, by about 0.8 eV for each Am atom, and tetravalent by 0.4. So it can make americium divalent where it really isn't.", "The ground state's moments on americium are the spins alone, without the orbital moments that spin–orbit coupling brings. In trivalent americium, the usual kind, the orbital moment cancels the spin, so americium may really have no moment.", "DFT can miss strong correlation in the 5f bands of americium, so the real states at the Fermi level may be quite different.", "r²SCAN+rVV10 can give a metal moments that are too large, or that the real one lacks, and can choose the wrong order."], "caution": "Some of these results are doubtful; see the notes after them.", "structure": {"cell": {"a": 4.246, "b": 5.993, "c": 12.712}, "sites": [["Th", "4i", 0, 0, 0.334], ["Am", "2a", 0, 0, 0], ["As", "2d", 0.5, 0, 0.5], ["As", "4j", 0.5, 0, 0.1679]], "relaxed_in": "r²SCAN+rVV10", "starting_structure": "a guess, made by putting other elements into another crystal's structure, with its cell estimated from like compounds, by learned potentials and a fit to DFT's volumes"}, "values": {"sites": {"Th": {"Vzz_1e21_V_per_m2": 1.53, "asymmetry": 0.76, "isotope": "229Th", "quadrupole_coupling_size_MHz": 115, "highest_NQR_line_MHz": 31.7}, "Am": {"Vzz_1e21_V_per_m2": null}, "As1": {"Vzz_1e21_V_per_m2": 1.87, "asymmetry": 0.38, "Vzz_axis": "along b (towards a neighbouring Am)", "isotope": "75As", "quadrupole_coupling_size_MHz": 14.1, "highest_NQR_line_MHz": 7.2}, "As2": {"Vzz_1e21_V_per_m2": 0.7, "asymmetry": 0.96, "Vzz_axis": "along c", "isotope": "75As", "quadrupole_coupling_size_MHz": 5.23, "highest_NQR_line_MHz": 2.99}}}, "ground_state": {"method": "r²SCAN+rVV10", "program": "dft", "energy_above_hull_meV_per_atom": 0, "magnetic_order": "antiferromagnetic"}, "notes_on_the_results": {"notes": ["In 10²¹ V/m², Vzz comes out as −3.09 (asymmetry 0.21) at Am. That isn't given as a value, since the f shell may be partly filled, and this calculation can't be relied on for which of its orbitals are filled.", "At As2, a coarser mesh of k-points changes the gradient by 7%.", "By Löwdin's projections, As1's p orbital along the axis of Vzz holds 1.29 electrons, and the two across it 1.26 each on average; As2's p orbital along the axis of Vzz holds 1.27 electrons, and the two across it 1.27 each on average. These counts move charge from anions to cations, so they compare only between sites with like neighbours, and to about 0.03 electron. In our tests an imbalance of under 0.2 electron followed the gradient poorly.", "At Th, a coarser mesh of k-points may change the gradient by up to a quarter, or by 0.04 × 10²¹ V/m² where it is small.", "Where the asymmetry is near 1, Vzz's sign and axis say little.", "The remaining notes are on the crystal's structure and ground state.", "Spin–orbit coupling takes the ground state's density of states at the Fermi level from 0.39 to 0.47 per eV per atom."]}, "run_times": {"this_property": ["r²SCAN+rVV10 single point with electric field gradients, 2 runs (12 atoms, spin-polarised): 20 s (270 k-points) and 30 s (576 k-points) on 16 vCPUs (AMD EPYC).", "r²SCAN+rVV10 single point (12 atoms, 270 k-points, spin-polarised): 21 s on 16 vCPUs (AMD EPYC).", "Together these used 19 vCPU-minutes."]}}